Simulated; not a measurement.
{"formula": "ZnSiO3", "space_group": "Ibam", "property": "phonon spectrum", "method": {"name": "harmonic phonons by finite displacements in r²SCAN", "program": "Our DFT code for the forces and phonopy 4.13 for the interpolation, with our own scripts for the force constants and sums", "known_error": "In our tests of r²SCAN, 11 of 136 crystals with a measured structure had an imaginary mode, and in 7 crystals whose lowest mode was at 20i to 73i cm⁻¹, VASP's lay within 9 cm⁻¹ of it."}, "notes": ["The force constants are from frozen waves at 5 distinct wavevectors, on a superlattice that is at least 10 Å across.", "The LO–TO splitting is from Born charges and ε∞ found by perturbation theory in our DFT code with r²SCAN.", "The optical frequencies at Γ are without the shift of the longitudinal modes.", "The zone's boundary is listed only where a wave doubles the cell.", "The dispersion's lines are in the reciprocal axes of the conventional cell, and run from Γ up to the wave that doubles the primitive cell. A point with * is interpolated, which is least sure for the lowest branches, and can make a real mode imaginary. At ζ = 0 the longitudinal modes have their shift for that direction. A mode with * that lies below the lowest calculated one may be the interpolation's own error.", "A negative frequency is an imaginary one.", "Wavevectors q are in the reciprocal axes of the conventional cell. After ≡ comes the shortest equivalent one.", "The remaining notes are on the crystal's structure and ground state.", "The gap in r²SCAN is typically 20 to 30% too narrow, by our tests."], "caution": "Some of these results are doubtful; see the notes after them.", "values": {"has_imaginary_modes": true, "most_imaginary_frequency_cm-1": -19, "most_imaginary_at": "q = (0, 0, 1) ≡ (0, 1, 0)", "highest_frequency_cm-1": 1142, "optical_frequencies_at_gamma_cm-1": [51, 86, 90, 91, 92, 94, 96, 127, 131, 136, 138, 195, 209, 232, 244, 246, 256, 272, 273, 282, 298, 302, 303, 307, 331, 334, 352, 425, 433, 465, 476, 479, 480, 486, 516, 519, 526, 529, 531, 541, 558, 611, 628, 767, 780, 866, 877, 933, 933, 977, 985, 1004, 1037, 1038, 1038, 1082, 1092], "highest_longitudinal_frequency_at_gamma_cm-1": 1142, "frequencies_at_zone_boundary_cm-1": {"q = (0, 0, 1) ≡ (0, 1, 0)": [-19, 65, 80, 80, 84, 89, 90, 100, 103, 108, 126, 128, 138, 145, 169, 221, 233, 239, 248, 255, 275, 292, 297, 298, 300, 319, 323, 324, 340, 341, 434, 461, 465, 468, 476, 478, 492, 517, 517, 518, 523, 539, 540, 542, 613, 628, 761, 787, 915, 920, 938, 950, 962, 973, 980, 1038, 1038, 1086, 1096, 1119], "q = (1/2, 1/2, 0)": [51, 53, 53, 53, 70, 77, 85, 99, 102, 115, 127, 136, 151, 152, 188, 205, 224, 232, 236, 262, 265, 286, 290, 295, 302, 315, 318, 333, 349, 350, 441, 442, 464, 467, 483, 491, 498, 509, 512, 523, 525, 537, 538, 552, 612, 634, 764, 784, 889, 890, 942, 947, 978, 996, 1013, 1038, 1038, 1050, 1098, 1122], "q = (0, 1/2, 1/2)": [56, 56, 79, 79, 102, 102, 109, 109, 146, 146, 170, 170, 184, 184, 210, 210, 249, 249, 255, 255, 268, 268, 278, 278, 292, 292, 321, 321, 379, 379, 394, 394, 458, 458, 486, 486, 494, 494, 518, 518, 541, 541, 574, 574, 674, 674, 690, 690, 904, 904, 933, 933, 955, 955, 1010, 1010, 1096, 1096, 1116, 1116], "q = (1/2, 0, 1/2)": [70, 70, 73, 73, 87, 87, 110, 110, 155, 155, 159, 159, 194, 194, 208, 208, 243, 243, 266, 266, 270, 270, 279, 279, 296, 296, 312, 312, 373, 373, 393, 393, 474, 474, 476, 476, 495, 495, 511, 511, 544, 544, 578, 578, 669, 669, 692, 692, 911, 911, 915, 915, 982, 982, 995, 995, 1097, 1097, 1116, 1116]}, "dispersion_cm-1": {"(ζ, 0, 0)": {"ζ = 0": [0, 0, 0, 51, 86, 90, 91, 92, 94, 96, 127, 131, 136, 138, 198, 209, 232, 244, 246, 268, 272, 282, 298, 302, 303, 307, 310, 334, 341, 352, 425, 433, 465, 476, 479, 480, 486, 516, 519, 526, 529, 531, 541, 558, 625, 628, 767, 780, 866, 877, 933, 977, 984, 1004, 1037, 1038, 1038, 1076, 1082, 1092], "ζ = 1/2*": [-19, 58, 61, 73, 83, 87, 88, 100, 108, 108, 116, 128, 134, 150, 195, 208, 210, 234, 245, 276, 281, 288, 289, 291, 302, 311, 317, 333, 348, 348, 439, 449, 460, 464, 477, 479, 493, 513, 516, 523, 527, 535, 540, 551, 617, 634, 764, 784, 884, 895, 938, 958, 973, 998, 1009, 1038, 1038, 1084, 1087, 1107], "ζ = 2/3*": [-20, 61, 69, 81, 81, 89, 97, 97, 105, 110, 119, 126, 138, 145, 184, 215, 217, 238, 241, 266, 283, 291, 291, 298, 299, 314, 314, 334, 343, 347, 440, 457, 457, 464, 476, 478, 495, 513, 517, 519, 525, 538, 541, 547, 615, 632, 763, 786, 895, 908, 943, 947, 969, 991, 993, 1038, 1038, 1085, 1091, 1113], "ζ = 1": [-19, 65, 80, 80, 84, 89, 90, 100, 103, 108, 126, 128, 138, 145, 169, 221, 233, 239, 248, 255, 275, 292, 297, 298, 300, 319, 323, 324, 340, 341, 434, 461, 465, 468, 476, 478, 492, 517, 517, 518, 523, 539, 540, 542, 613, 628, 761, 787, 915, 920, 938, 950, 962, 973, 980, 1038, 1038, 1086, 1096, 1119]}, "(0, ζ, 0)": {"ζ = 0": [0, 0, 0, 51, 86, 90, 91, 92, 94, 96, 127, 131, 138, 141, 195, 232, 244, 246, 256, 261, 272, 273, 282, 298, 302, 303, 307, 331, 334, 355, 432, 433, 465, 479, 480, 486, 505, 516, 519, 526, 529, 531, 541, 558, 611, 628, 767, 780, 877, 925, 933, 933, 977, 985, 1004, 1038, 1038, 1048, 1092, 1139], "ζ = 1/2*": [44, 54, 56, 62, 73, 78, 93, 104, 104, 106, 117, 129, 138, 142, 194, 218, 233, 238, 250, 262, 263, 283, 293, 294, 303, 306, 319, 331, 344, 346, 433, 439, 470, 473, 486, 490, 498, 508, 518, 521, 523, 534, 538, 554, 612, 629, 764, 783, 892, 920, 936, 946, 968, 978, 995, 1038, 1038, 1068, 1090, 1132], "ζ = 1": [-19, 65, 80, 80, 84, 89, 90, 100, 103, 108, 126, 128, 138, 145, 169, 221, 233, 239, 248, 255, 275, 292, 297, 298, 300, 319, 323, 324, 340, 341, 434, 461, 465, 468, 476, 478, 492, 517, 517, 518, 523, 539, 540, 542, 613, 628, 761, 787, 915, 920, 938, 950, 962, 973, 980, 1038, 1038, 1086, 1096, 1119]}, "(0, 0, ζ)": {"ζ = 0": [0, 0, 0, 51, 86, 90, 91, 92, 94, 96, 127, 131, 136, 138, 195, 209, 232, 244, 246, 256, 272, 273, 282, 300, 302, 303, 307, 331, 334, 352, 425, 433, 465, 476, 479, 480, 487, 519, 526, 529, 531, 541, 558, 611, 625, 628, 767, 780, 866, 877, 933, 933, 977, 985, 1004, 1037, 1038, 1082, 1092, 1142], "ζ = 1/2*": [54, 67, 74, 80, 97, 98, 109, 118, 133, 157, 160, 164, 197, 198, 203, 206, 246, 250, 251, 258, 270, 272, 278, 279, 284, 302, 317, 323, 374, 376, 389, 403, 452, 474, 474, 482, 497, 500, 509, 516, 540, 543, 569, 589, 659, 684, 688, 696, 897, 910, 926, 934, 954, 961, 997, 1020, 1092, 1102, 1105, 1128], "ζ = 1": [-19, 65, 80, 80, 84, 89, 90, 100, 103, 108, 126, 128, 138, 145, 169, 221, 233, 239, 248, 255, 275, 292, 297, 298, 300, 319, 323, 324, 340, 341, 434, 461, 465, 468, 476, 478, 492, 517, 517, 518, 523, 539, 540, 542, 613, 628, 761, 787, 915, 920, 938, 950, 962, 973, 980, 1038, 1038, 1086, 1096, 1119]}}, "density_of_states": {"bin_width_cm-1": 100, "percent_of_modes": [11, 13, 17, 10, 12, 11, 4, 3, 1, 10, 6, 3], "percent_imaginary": "<0.1"}, "mean_frequency_cm-1": null, "zero_point_energy_meV_per_atom": null, "vibrational_entropy_J_per_K_mol_atoms": null, "isochoric_heat_capacity_J_per_K_mol_atoms": null}, "structure": {"cell": {"a": 9.385, "b": 9.628, "c": 5.469}, "sites": [["Zn", "8g", 0, 0.1887, 0.25], ["Si", "8j", 0.2085, 0.4179, 0], ["O", "8f", 0.3345, 0, 0.25], ["O", "8j", 0.1189, 0.2742, 0], ["O", "8j", 0.12, 0.8962, 0]], "relaxed_in": "r²SCAN", "starting_structure": "a calculated one from the Materials Project"}, "ground_state": {"method": "r²SCAN", "program": "our DFT code", "energy_above_hull_meV_per_atom": 39, "magnetic_order": "none"}, "notes_on_the_results": {"notes": ["There are imaginary modes at 1 of the 5 wavevectors that were calculated. The lowest calculated mode is 19i cm⁻¹ at the zone-boundary point q = (0, 0, 1) ≡ (0, 1, 0). It has 79% of its kinetic energy on Zn and 12% on O. Zn moves furthest. So the crystal would probably distort at 0 K, unless zero-point motion prevents it. Heat can make such a structure stable, which harmonic phonons can't show.", "The sums over the modes don't count as values, since they need every mode to be real. With every imaginary mode taken as a real one of the same size, the sums over the zone give a mean frequency of 462 cm⁻¹, a zero-point energy of 85.9 meV per atom, and at 298 K an entropy of 17.9 and a heat capacity of 16.7 J/(K·mol of atoms). The lowest gap in the spectrum runs from 787 to 866 cm⁻¹.", "The remaining notes are on the crystal's structure and ground state.", "Another structure of this formula, a measured one (COD 2106565) in space group C2/c, lies 11 meV per atom below the crystal."]}, "run_times": {"this_property": ["Our DFT code, r²SCAN single point, 79 runs: from 6 s (20 atoms, 64 k-points) to 19 s (40 atoms, 32 k-points) on 16 vCPUs (AMD EPYC), summing to 17 min.", "Our DFT code, r²SCAN DFPT permittivity and Born charges with their ground state (20 atoms, 45 k-points, further k-points of its own for the field's response): 13 s on 16 vCPUs (AMD EPYC).", "phonopy, phonon spectrum and thermal properties from given force constants (20 atoms): 8 s on 4 vCPUs (AMD EPYC).", "phonopy, phonon density of states from given force constants (20 atoms): 4 s on 4 vCPUs (AMD EPYC).", "phonopy, phonon dispersion from given force constants (20 atoms): 2 s on 4 vCPUs (AMD EPYC).", "Together these used 4.7 vCPU-hours."]}}